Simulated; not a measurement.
{"formula": "Hf3ZrO8", "space_group": "P-1", "property": "point defect", "of": {"defect": "interstitial Hf"}, "method": {"name": "HSE06 supercell at one k-point, with the atoms held where r²SCAN left them after a search in PBEsol, and corrected for its size", "program": "VASP 6.6.1, with our DFT code for the band gap and the permittivities, and pydefect 0.10.1 for the correction", "known_error": "This sort of defect wasn't checked systematically, but donors' levels deeper than 0.1 eV were 0.3 eV from measured ones on average, and anion vacancies' 0.5 eV."}, "notes": ["Charges from +4 to −2 were calculated, in a supercell of 96 atoms whose images lie 10.6 Å apart. There, at one mean-value k-point, away from Γ, VASP relaxed 15 defect structures with PBEsol, and then, with r²SCAN, the best at each charge that the defect held. A relaxation stops, often at its first step in the second functional, once it is predicted to gain under 4 meV more in the first or 8 meV in the second, and that gain is counted. One that runs out of steps may have up to 50 meV left. The size correction (after Kumagai and Oba) uses a static permittivity of 15 to 21 by axis.", "VASP then ran HSE06 on seven of the defect's structures and on the perfect cell, with the atoms held. Those are the states that were stable in r²SCAN or might become so, and the hybrid hasn't tested any other charge. The valence-band top is the perfect cell's highest level, moved by r²SCAN's step from its k-point to the true top, and the gap of 5.5 eV is HSE06's by our DFT code. These values leave out spin–orbit coupling, which hardly changes the ground state's gap.", "Where Hf has a partly filled d or f shell, its levels are less sure, since its structures and spins are r²SCAN's, and a hybrid too can misplace such a shell.", "Each charge's spin was chosen in PBEsol, at a k-point that splits degenerate levels, so a higher one may be the true one. Only its likeliest places were calculated, so a lower one may have been missed. Only the nearest neighbours are listed, so longer bonds may be left out.", "The remaining notes are on the crystal's structure and ground state.", "The gap in r²SCAN is typically 20 to 30% too narrow, by our tests."], "caution": "Some of these results are doubtful; see the notes after them.", "structure": {"cell": {"a": 5.124, "b": 5.304, "c": 10.385, "alpha": 89.94, "beta": 89.92, "gamma": 80.54}, "sites": [["Hf", "2i", 0.2232, 0.2082, 0.4791], ["Hf", "2i", 0.2236, 0.2084, 0.9794], ["Hf", "2i", 0.2244, 0.7089, 0.7712], ["Zr", "2i", 0.224, 0.7088, 0.2711], ["O", "2i", 0.0497, 0.9791, 0.1281], ["O", "2i", 0.0504, 0.4769, 0.1206], ["O", "2i", 0.0526, 0.9777, 0.6284], ["O", "2i", 0.0536, 0.4797, 0.6207], ["O", "2i", 0.4289, 0.3458, 0.8335], ["O", "2i", 0.4303, 0.342, 0.3333], ["O", "2i", 0.4306, 0.844, 0.4175], ["O", "2i", 0.4314, 0.8451, 0.9164]], "relaxed_in": "r²SCAN", "starting_structure": "an ordered model of a disordered alloy, made by putting other elements into a structure from the Materials Project or the Crystallography Open Database and relaxing it with the learned potential PET-OMat"}, "values": {"host_band_gap_eV": 5.51, "stable_charges": [4, 3, 2, 1, 0, -1, -2], "transition_levels": [{"charges": "+4/+3", "above_valence_band_eV": 3.33, "below_conduction_band_eV": 2.18}, {"charges": "+3/+2", "above_valence_band_eV": 3.93, "below_conduction_band_eV": 1.58}, {"charges": "+2/+1", "above_valence_band_eV": 4.26, "below_conduction_band_eV": 1.26}, {"charges": "+1/0", "above_valence_band_eV": 4.6, "below_conduction_band_eV": 0.91}, {"charges": "0/-1", "above_valence_band_eV": 5.05, "below_conduction_band_eV": 0.46}, {"charges": "-1/-2", "above_valence_band_eV": 5.21, "below_conduction_band_eV": 0.31}]}, "ground_state": {"method": "r²SCAN", "program": "our DFT code", "energy_above_hull_meV_per_atom": 0, "magnetic_order": "none"}, "notes_on_the_results": {"notes": ["As the Fermi level rises through the gap, the defect's charge goes from +4 to +3, then +2, then +1, then 0, then −1, then −2. (+4/+3) lies 3.33 eV above the valence-band top and 2.18 eV below the conduction-band bottom. (+3/+2) lies 3.93 eV above the valence-band top and 1.58 eV below the conduction-band bottom. (+2/+1) lies 4.26 eV above the valence-band top and 1.26 eV below the conduction-band bottom. (+1/0) lies 4.60 eV above the valence-band top and 0.91 eV below the conduction-band bottom. (0/−1) lies 5.05 eV above the valence-band top and 0.46 eV below the conduction-band bottom. (−1/−2) lies 5.21 eV above the valence-band top and 0.31 eV below the conduction-band bottom.", "Counting from the valence-band top, the study from r²SCAN's energies, in the same gap, has (+4/+3) at 3.29 eV; (+3/+2) at 3.86 eV; (+2/+1) at 4.16 eV; (+1/0) at 4.37 eV; (0/−1) at 5.01 eV; (−1/−2) at 5.10 eV.", "At a charge of +4, it has 6 O at 1.97 to 2.30 Å. At a charge of +3, with one unpaired electron and 81% of the atoms' spin on two Hf, it has 7 O at 2.02 to 2.41 Å. At a charge of +2, it has 7 O at 2.10 to 2.44 Å and 1 Hf at 2.54 Å. At a charge of +1, with one unpaired electron and 69% of the atoms' spin on two Hf, it has 7 O at 2.10 to 2.47 Å. At a charge of 0, it has 6 O at 2.11 to 2.50 Å and 1 Hf at 2.57 Å.", "The charge −1 is stable by only 0.08 eV, which is within this method's error, so it may not be stable at all. In the study in r²SCAN, the last electron at a charge of −2 is bound hardly more deeply, if at all, than one that traps itself in the perfect crystal, which gains 0.29 eV with its self-interaction avoided. So it may belong or pass to the host, and that charge may not be stable. HSE06 often makes so wide a gap too narrow, by a few tenths of an eV or, in the widest, by over 2 eV, so levels may lie further from one edge or both than is given, and one just inside the true gap may be missed."]}, "run_times": {"this_property": ["Our DFT code, r²SCAN single point (24 atoms, 40 k-points): 18 s on 4 vCPUs (AMD EPYC).", "Our DFT code, HSE06 single point with band energies (24 atoms, 18 k-points, bands at 2 k-points): 1.8 min on 16 vCPUs (AMD EPYC).", "Our DFT code, r²SCAN single point with band energies (24 atoms, 72 k-points, bands at 4 k-points): 12 s on 16 vCPUs (AMD EPYC).", "Our DFT code, r²SCAN DFPT Γ-point phonons, permittivity and Born charges with their ground state (24 atoms, 40 k-points, further k-points of its own for the field's response): 94 s on 16 vCPUs (AMD EPYC).", "pydefect, finite-size charge corrections, 25 runs: 2 to 3 s each on 4 vCPUs (AMD EPYC), summing to 68 s.", "Its runs, timed or not, include those on the perfect crystal, and the semilocal search for the defect's structures."]}}